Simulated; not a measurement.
{"formula": "LaPdPt", "space_group": "Cmcm", "property": "optical response and colour of a metal", "method": {"name": "r²SCAN", "program": "dft", "known_error": "In our tests on 21 metals, its reflectance near 633 nm missed the measured one by 4 percentage points in the median, but by 19 to 28 in copper, TiN and AuAl₂, and in an earlier test by 38 in VN."}, "notes": ["The spectrum is that of independent particles, without local fields or spin–orbit coupling. The free electrons' damping isn't calculated, but taken as 0.1 eV. The transitions between bands are smeared by 0.1 eV, and their lifetimes, which would smooth peaks and dips, are left out.", "A reflectance is a flat surface's at normal incidence, and the colour is that of its mirror reflection in daylight. They and ε are means over polarisations. The film is free-standing and has that mean ε, and the sunlight is AM1.5G. The sphere is far smaller than the wavelength, and a value for a range is a mean over photon energy. The dip is the lowest clear local minimum from 390 to 750 nm, and its place is only rough.", "r²SCAN misplaces the f levels of La, so the transitions from or to them are unreliable.", "The lowest plasmon is taken as the first energy at which ε₁ rises through zero with an ε₂ under 2, or under 5 if that zero is sharp. The strongest peak of energy loss can lie far higher. Over 8 eV ε₁ often grazes zero, so the plasmon can be many eV wide, and another zero could have counted. Its energy hasn't been tested against measurement."], "structure": {"cell": {"a": 4.38, "b": 9.955, "c": 5.782}, "sites": [["La", "4c", 0, 0.3167, 0.25], ["Pd", "4c", 0, 0.6034, 0.25], ["Pt", "4a", 0, 0, 0]], "relaxed_in": "r²SCAN", "starting_structure": "a calculated one from the Alexandria database"}, "values": {"unscreened_plasma_energy_of_free_electrons_eV": 3.78, "least_unscreened_plasma_energy_over_polarisations_eV": 2.86, "polarisation_of_plasmon_and_onset": "along c", "lowest_plasmon_eV": 10.22, "interband_onset_eV": null, "reflectance_percent": {"450 nm": 49, "550 nm": 46, "633 nm": 49, "650 nm": 50}, "permittivity_at_633_nm": {"ε1": 2.9, "ε2": 18}, "dip_in_reflectance": {"wavelength_nm": 570, "reflectance_percent": 46}, "interband_ε2": {"0.5 eV": 36, "0.75 eV": 32, "1 eV": 24, "1.25 eV": 23, "1.5 eV": 24, "2 eV": 17, "3 eV": 14, "5 eV": 8.9}, "colour_CIELAB": {"L*": 74, "a*": 2, "b*": -2, "C*": 3}, "sunlight_absorbed_by_an_opaque_piece_percent": 47, "daylight_through_a_10_nm_film_percent": 27, "width_of_hyperbolic_range_eV": 0.0, "absorption_of_a_small_sphere_in_water_um2_per_um3": {"400 to 700 nm": 13, "700 to 1350 nm": 5.3}, "mean_interband_ε2_from_800_to_2500_nm": 27}, "ground_state": {"method": "r²SCAN", "program": "dft", "energy_above_hull_meV_per_atom": 49, "magnetic_order": "none"}, "notes_on_the_results": {"notes": ["The free electrons' plasma energy is 3.78 eV (3.8 along a, 2.9 along b and 4.5 along c). The plasmon is given for light polarised along c, where the crystal conducts best. That polarisation's ε₁ first rises through zero at 0.95 eV, but with an ε₂ of 30 that is too damped to count as a plasmon. The lowest zero that is sharp, or has little loss, is the plasmon at 10.22 eV.", "For light polarised along c, the ε₂ of the transitions between bands is already over 1 at 0.3 eV, the lowest energy that is looked at, so no onset is given. A clear window, in which it stays under 1 just above the plasmon, is looked for only where the plasmon lies under 5 eV.", "At 633 nm, by axis, ε is −0.17 + 16i along a, 4.5 + 14i along b and 4.3 + 23i along c. Depending on the polarisation, it reflects 50% along a, 44% along b and 53% along c, a contrast of 9 points.", "The absorption of a small sphere of it in water has no strong, clear peak between 0.5 and 5 eV, but rises to 58 μm² per μm³ by 5 eV. The sphere's plasmon needs ε₁ near −3.5 and a small ε₂.", "From 2.43 eV to 3.82 eV, ε₁ is negative for one polarisation and positive for another, and that is the widest of several such stretches. But to count as hyperbolic it has to be larger in size than ε₂ in both, and no such range is 0.05 eV wide. Within that stretch it comes nearest at 3.60 eV, where ε is −0.64 + 12i along a, 6.6 + 21i along b and −3.1 + 12i along c."]}, "run_times": {"this_property": ["r²SCAN single point with independent-particle optics (6 atoms, 480 k-points, 240-point k-mesh for the optics, 129 bands, k·p interpolation between the k-points): 3.3 min on 4 vCPUs (Intel Xeon)."]}}